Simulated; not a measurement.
{"formula": "RbYbBr3", "space_group": "Pnma", "property": "large polarons", "method": {"name": "r²SCAN+rVV10, by Fröhlich's model and Feynman's solution of it, from the band masses, the Born charges and the vibrations at Γ, with the response to a field in r²SCAN", "program": "dft", "known_error": "In our tests on six simple semiconductors and halides, the electrons' coupling lay within 20% of the value that follows from measurements in five (listed by Devreese, arXiv:cond-mat/0004497) and was half of it in CuCl (whose measured phonon we took from memory), and holes, edges of d or f bands and compounds of Pb, Bi or Po weren't tested."}, "notes": ["Spin–orbit coupling is left out. Where an edge is made of the levels of Br, other than s levels, it can change that carrier's mass severalfold, and the other values change with the mass.", "Masses are in electron masses, at the polar phonons' energy from each band edge, and α is the Fröhlich coupling. The model leaves out short-range forces, which can trap a carrier whatever its α.", "Here k is in the reciprocal vectors of the cell that is given.", "The remaining notes are on the crystal's structure and ground state.", "r²SCAN binds trivalent Yb too weakly, by about 0.6 eV for each Yb atom beyond its usual error, and divalent YbCl₂ by 0.4, in our tests against measurement.", "r²SCAN puts ytterbium's filled 4f states too high, so the real gap may be much wider than r²SCAN's.", "With spin–orbit coupling a gap in r²SCAN+rVV10 is usually too narrow, so it needn't be nearer the real one than the gap without."], "caution": "Some of these results are doubtful; see the notes after them.", "structure": {"cell": {"a": 8.016, "b": 11.112, "c": 7.632}, "sites": [["Rb", "4c", 0.0715, 0.25, 0.4767], ["Yb", "4a", 0, 0, 0], ["Br", "4c", 0.4871, 0.25, 0.5842], ["Br", "8d", 0.198, 0.5422, 0.6931]], "relaxed_in": "r²SCAN+rVV10", "starting_structure": "a calculated one from the Materials Project"}, "values": {"electron_frohlich_coupling": 2.7, "electron_polaron_binding_meV": 43, "electron_polaron_mass_m_e": 0.55, "hole_frohlich_coupling": null, "hole_polaron_binding_meV": null, "hole_polaron_mass_m_e": null, "mean_longitudinal_polar_phonon_meV": 15}, "ground_state": {"method": "r²SCAN+rVV10", "program": "dft", "energy_above_hull_meV_per_atom": 9, "magnetic_order": "none"}, "notes_on_the_results": {"notes": ["ε∞ is 3.30 and ε₀ is 6.85, and 1/ε∞ − 1/ε₀, as a mean over directions, is 0.158. The longitudinal polar modes that screen most lie between 9 and 22 meV.", "Electrons, at Γ: the conductivity mass is 0.32, and α uses ⟨√m⟩² = 0.32. Summed over the polar modes, α is 2.70, and with a mean phonon of 15 meV the length √(ħ/2mω) is 28.1 Å. The polaron is bound by 42.8 meV, and its mass is 0.55.", "Holes, at Γ: the conductivity mass is 10, and α uses ⟨√m⟩² = 16, over 5 bands. Summed over the polar modes, α is 19.48, and with a mean phonon of 15 meV the length √(ħ/2mω) is 3.9 Å. The polaron is bound by 658 meV, and its mass is 16000. With the band's anisotropy, the coupling is taken to add to the polaron's mass as α = 17.34 would in a round band. The bands' mixing, which is left out, would make the polaron heavier. By direction and band, the masses run from about 4.4 to 110 or more, so one mass stands for them only roughly. The polaron's binding and mass are unsure, since so strongly coupled a carrier may well trap itself and hop, which a large polaron's model doesn't describe. None of these numbers for the holes counts as a value, since in some directions their band turns back short of the energy at which its mass is fitted, which can make the conductivity mass several times too light, and since in r²SCAN+rVV10 another valley at the zone-boundary point k = (0.5, 0, 0.5), or a flat stretch of the band, lies within 0.05 eV of their edge, and the model leaves that out.", "A semilocal functional puts the filled 4f levels of Yb too high, which tends to make the screening too strong. A hole in those levels may really stay on one atom, which the model leaves out.", "With so narrow a calculated gap, ε∞ and a light band's mass can be far off, and the polarons' values with them.", "Spin–orbit coupling more than halves the gap in r²SCAN+rVV10, so these values, which leave it out, may be far off.", "The remaining notes are on the crystal's structure and ground state.", "The crystal lies 9 meV per atom above another structure of this formula, one from Alexandria in space group Cmcm."]}, "run_times": {"this_property": ["r²SCAN+rVV10 finite-difference Γ-point phonons with their ground state (20 atoms, 36 k-points): 36 min on 16 vCPUs (Intel Xeon).", "r²SCAN DFPT permittivity and Born charges with their ground state (20 atoms, 36 k-points, 144-point k-mesh for the field's response in a reduced basis): 14 min on 16 vCPUs (Intel Xeon).", "r²SCAN+rVV10 single point with band energies, 4 runs (20 atoms, 36 k-points): from 12 s (bands at 4 k-points) to 41 s (bands at 56 k-points) on 16 vCPUs (Intel Xeon), summing to 86 s.", "Together these used 14 vCPU-hours."]}}